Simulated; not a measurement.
{"formula": "Sr2Ac3PaN6", "space_group": "C2/m", "property": "band gap", "method": {"name": "HSE06, without phonons or spin–orbit coupling, but for the values that name the coupling", "program": "dft", "known_error": "In our three tests on gaps that end in an empty f level, HSE06 without spin–orbit coupling lay 0 to 1.1 eV above the measured optical gap."}, "notes": ["The change that spin–orbit coupling makes to the gap is from HSE06 made self-consistent with it.", "Coordinates of k are in the reciprocal axes of the conventional cell.", "The remaining notes are on the crystal's structure and ground state.", "Few compounds of Pa have been made, so a missing competing phase is likelier than usual."], "values": {"band_gap_eV": 1.47, "gap_type": "direct", "valence_top_at": "zone-boundary point k = (0.5, 0.5, −0.5)", "conduction_bottom_at": "zone-boundary point k = (0.5, 0.5, −0.5)", "least_direct_gap_eV": 1.47, "band_gap_with_spin_orbit_eV": 1.21, "least_direct_gap_with_spin_orbit_eV": 1.21}, "structure": {"cell": {"a": 6.573, "b": 11.4, "c": 6.52, "beta": 109.11}, "sites": [["Sr", "4g", 0, 0.167, 0], ["Ac", "2c", 0, 0, 0.5], ["Ac", "4h", 0, 0.336, 0.5], ["Pa", "2b", 0, 0.5, 0], ["N", "4i", 0.2866, 0, 0.2513], ["N", "8j", 0.2169, 0.3591, 0.2303]], "relaxed_in": "r²SCAN", "starting_structure": "a calculated one from the Alexandria database"}, "ground_state": {"method": "r²SCAN", "program": "dft", "energy_above_hull_meV_per_atom": 33, "band_gap_eV": 0.84, "band_gap_with_spin_orbit_eV": 0.62, "magnetic_order": "none"}, "notes_on_the_results": {"notes": ["The coupling changes the ground state's gap by at most a third, and on average narrows its direct gaps by under a third of the least one, so the bands are taken not to be inverted by it."]}, "run_times": {"this_property": ["HSE06 single point (12 atoms, 4×4×4 k-mesh): 1.8 min on 16 vCPUs (Intel Xeon).", "HSE06 single point with band energies (12 atoms, 3×3×3 k-mesh, bands at 5 k-points): 3.8 min on 16 vCPUs (Intel Xeon).", "HSE06 single point with band energies (12 atoms, 60 k-points, bands at 4 k-points): 4.3 min on 32 vCPUs (Intel Xeon).", "HSE06+SOC single point with band energies (12 atoms, 60 k-points, bands at 1 k-point): 3.2 h on 16 vCPUs (Intel Xeon).", "Together these used 56 vCPU-hours."]}}